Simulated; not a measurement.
{"formula": "Na2NbSe3", "space_group": "P-1", "property": "effective masses", "method": {"name": "r²SCAN without spin–orbit coupling or phonons, as the bare bands' conductivity masses, averaged over each edge's carriers at 300 K", "program": "The DFT code and BoltzTraP2 26.3.1"}, "notes": ["A carrier's mass is the harmonic mean over directions.", "The distance to the next band is the least at one k-point, among the states within 0.1 eV of the edge.", "Coordinates of k are in the reciprocal axes of the conventional cell."], "caution": "Some of these results are doubtful; see the notes after them.", "structure": {"cell": {"a": 6.686, "b": 6.697, "c": 7.313, "alpha": 82.32, "beta": 71.21, "gamma": 61.31}, "sites": [["Na", "1a", 0, 0, 0], ["Na", "1f", 0.5, 0, 0.5], ["Na", "2i", 0.129, 0.6991, 0.4994], ["Nb", "2i", 0.3615, 0.3662, 0.0029], ["Se", "2i", 0.0646, 0.3716, 0.7904], ["Se", "2i", 0.302, 0.993, 0.2076], ["Se", "2i", 0.4363, 0.6429, 0.754]], "relaxed_in": "r²SCAN", "starting_structure": "a calculated one from the Alexandria database"}, "values": {"electron_mass_mₑ": 2.0, "electron_masses_by_direction_mₑ": {"at 13° from [1−10]": 1.1, "at 3° from c": 2.3, "at 18° from [11−1]": 5.0}, "electron_density_of_states_mass_mₑ": 4.3, "effective_density_of_conduction_states_at_300_K_per_cm3": 2.2e+20, "conduction_bottom_at": "zone-boundary point k = (0, 0.5, −0.5)", "distance_to_the_next_conduction_band_eV": 0.15, "hole_mass_mₑ": 3.1, "hole_masses_by_direction_mₑ": {"at 7° from [01−1]": 1.8, "at 13° from [111]": 4.5, "at 23° from [1−1−1]": 5.7}, "hole_density_of_states_mass_mₑ": 6.9, "effective_density_of_valence_states_at_300_K_per_cm3": 4.6e+20, "valence_top_at": "zone-boundary point k = (0.5, 0, 0.5)", "distance_to_the_next_valence_band_eV": 0.36}, "ground_state": {"method": "r²SCAN", "program": "dft", "energy_above_hull_meV_per_atom": 33, "magnetic_order": "none"}, "notes_on_the_results": {"notes": ["HSE06 puts the conduction bottom near k = (0.26, −0.2, 0.21), so the electrons' masses may differ from these.", "The gap of these bands, 0.64 eV, is well under HSE06's with spin–orbit coupling, 1.23, so their edges may be other states than the real ones, or have other shapes.", "The remaining notes are on the crystal's structure and ground state.", "At its size, the gap in r²SCAN is typically 20 to 40% too narrow, by our tests, and can be under half the real one."], "on_the_method": {"known_error": "We have no test on bands as narrow as its holes', whose masses depend strongly on the functional, and whose real carriers often hop as small polarons."}}, "run_times": {"this_property": ["r²SCAN single point with band energies, 5 runs (12 atoms, 100 k-points): from 11 s (bands at 92 k-points) to 20 s (bands at 320 k-points) on 16 vCPUs (AMD EPYC), summing to 73 s.", "BoltzTraP2, band interpolation and Boltzmann transport (12 atoms, 4 bands, 621 irreducible k-points): 6 s on 4 vCPUs (Intel Xeon).", "Together these used 20 vCPU-minutes."]}}